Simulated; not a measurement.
{"formula": "LaAg8Se6", "space_group": "R-3", "property": "electric field gradients and quadrupole couplings", "method": {"name": "r²SCAN", "program": "dft", "known_error": "In our tests on 74 crystals, 83 quadrupole couplings of various elements lay typically 10% from the measured ones, and within 25% four times in five, though small ones can be far off."}, "notes": ["The gradients are for atoms at rest. Vzz is the tensor's principal value of largest size. A coupling is the size of eQVzz/h, for the isotope's tabulated quadrupole moment Q (Stone, IAEA, INDC(NDS)-0833, 2021). A site's number counts its element's sites in the structure's order."], "caution": "Some of these results are doubtful; see the notes after them.", "structure": {"cell": {"a": 7.633, "c": 21.591}, "sites": [["Ag", "6c", 0, 0, 0.2332], ["Ag", "18f", 0.013, 0.293, 0.1329], ["La", "3a", 0, 0, 0], ["Se", "18f", 0.0013, 0.3247, 0.5924]], "relaxed_in": "r²SCAN", "starting_structure": "a calculated one from the Alexandria database"}, "values": {"sites": {"Ag1": {"Vzz_1e21_V_per_m2": 10.6, "asymmetry": 0.0}, "Ag2": {"Vzz_1e21_V_per_m2": 6.98, "asymmetry": 0.78}, "La": {"Vzz_1e21_V_per_m2": 1.7, "asymmetry": 0.0, "Vzz_axis": "along c", "isotope": "139La", "quadrupole_coupling_size_MHz": 8.47, "highest_NQR_line_MHz": 1.82}, "Se": {"Vzz_1e21_V_per_m2": -11.0, "asymmetry": 0.69}}}, "ground_state": {"method": "r²SCAN", "program": "dft", "energy_above_hull_meV_per_atom": 78, "magnetic_order": "none"}, "notes_on_the_results": {"notes": ["At Ag1, Ag2 and Se, a coarser mesh of k-points may change the gradient by up to a quarter, or by 0.04 × 10²¹ V/m² where it is small.", "The remaining notes are on the crystal's structure and ground state.", "Started from a learned potential's guess instead, DFT relaxes the crystal into another form, with space group R-3 and 22.51 Å³ per atom, which is 26 meV per atom lower, and which the energy above the hull doesn't count.", "The ground state's Fermi level lies about 0.3 eV below a gap of about 0.8 eV, with 1 hole between them for every 15 atoms."]}, "run_times": {"this_property": ["r²SCAN single point with electric field gradients, 2 runs (15 atoms): 21 s (320 k-points) and 38 s (648 k-points) on 16 vCPUs (Intel Xeon)."]}}